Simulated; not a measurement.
{"material": "amorphous SiO₂/largely crystalline HfO₂ with an oxide layer of 50% Dy and 50% Sr", "family": "dipole layers between amorphous silica and largely crystalline hafnia", "design": {"dopant": "Dy", "codopant": "Sr", "share": 50}, "added_cations_1e14_per_cm2": {"Dy": 3.63, "Sr": 3.63}, "method": "Learned potentials made this structure. NEP89 quenched the two films, and PET-MAD relaxed them, and then, with every mass set to 25 u, melted the middle of the stack at 5000 K, held it at 3200 K for 4.5 ps, cooled it to 1400 K in 9 ps and then to 100 K, and relaxed it. r²SCAN in our DFT code at 500 eV (PAW, Γ point, dipole correction) then relaxed it for up to 12 steps, towards 0.12 eV/Å. Atoms tagged 0 stayed where the potentials put them, and those tagged 2 moved as one body. The undoped stacks' and crystalline oxides' values were calculated beforehand in our DFT code, with the same PAW files. A threshold shift is the vacuum step of a blank, which is the same stack with a layer of HfO₂, less this stack's. The learned potential is poor for open 4f shells, so it melted Y in place of Dy, and only the DFT relaxation tells the two apart. There Dy is trivalent, with its 4f electrons held in the core, so their levels are left out of the gap.", "check_against_measurements": "This method missed its check: for six elements, differences between mean shifts were 0.32 V off, where 0.25 was allowed and predicting no change gives 0.44. That supports a large change's direction, and not its size. The other quantities are unchecked. Measured with Dy alone, in other stacks: about −0.25 V from a 1 nm cap, of which an unknown share reached the interface (Van Elshocht et al., Journal of Vacuum Science and Technology B 27, 209, 2009). Measured with Sr alone, in other stacks: the most negative of five caps of unknown dose (Kirsch et al., Applied Physics Letters, 2008), whose shifts were 0.25 to 0.6 V in size (Sivasubramani et al., VLSI Symposium 2007).", "limits": "There is no silicon channel, gate metal or fixed charge, and the layer was put at the interface by hand. The potentials have no explicit long-range electrostatics. PET-MAD's energies favour large dipoles more than r²SCAN's do, so it probably exaggerates differences between layers. The slab's free faces can set its gap. The melt's height is fixed by an assumed volume for each oxide, which the added thickness mostly repeats.", "note": "This is one small glass. Its step scatters from glass to glass by 0.6 to 1.2 V, depending on the layer, so only the mean of many is a prediction. A state's shares are as our DFT code divides it among the atoms, and another division would give other shares.", "caution": "Some of these results are doubtful; see the notes after them.", "zero_of_the_shifts": "The blank only adds HfO₂ to HfO₂, which should shift nothing, yet its vacuum step lies 0.26 ± 0.05 V from that of the stack with no layer, for an unknown cause. So the zero of these shifts is unsure by about that much, and those from the blank were mostly more negative than the measured ones.", "threshold_shift_of_all_cells_V": {"mean": -0.905, "standard_error": 0.085, "cells": 127, "mean_from_the_stack_with_no_layer": -0.65}, "r2SCAN": {"vacuum_step_hafnia_less_silica_eV": -0.641, "slab_gap_eV": 4.323, "highest_filled_state_shares": {"Si": 0.0, "O": 0.96, "Hf": 0.04, "Dy": 0.0, "Sr": 0.0}, "lowest_empty_state_shares": {"Si": 0.0, "O": 0.43, "Hf": 0.56, "Dy": 0.0, "Sr": 0.0}, "threshold_shift_V": -1.501, "largest_force_left_eV_per_angstrom": 0.075, "dopants": {"Dy": {"effective_coordination_number": 5.22, "oxygen_bond_angstrom": 2.273, "share_of_its_oxygens_on_Si": 0.55, "share_of_its_oxygens_on_Hf": 0.45}, "Sr": {"effective_coordination_number": 5.7, "oxygen_bond_angstrom": 2.57, "share_of_its_oxygens_on_Si": 0.65, "share_of_its_oxygens_on_Hf": 0.35}}, "Si_O_Si_bridges": 41, "oxygens_on_one_Si": 14, "O_O_bonds": 0}, "structure_from_the_learned_potentials": {"cell_angstrom": [10.5, 10.5, 29.0], "elements": "Si Si O O O Si O Si Si O O Si O O Si O O O O O O Si O O Si Si Si Si O O O Si O O O O Si O Si O O O O O Si O O O Si O O Si O Si O O Si O O O Si O Si O O O O O Si O Si O Hf O Hf O O O O O O O O O Hf Hf Hf Hf O O O O O O O Hf Hf Hf O O O O O Hf Hf O O O O Hf O Hf O O O Hf O Hf Hf O Hf O O Hf O O O O Hf Hf Hf O Hf O O O O O Hf O Hf O O O Dy O Sr O O O O O Dy O Sr Dy Sr Dy O O Sr O", "tags": "110100111011100001001011010000100110001000000011011111000101111100111011111111111121212121222112112221222221222212122122121212212121112121111222111111111111111111", "positions_angstrom": [[9.203, 5.728, 11.352], [5.711, 7.525, 9.557], [6.332, 1.3, 5.185], [6.101, 3.154, 10.632], [5.314, 8.679, 8.392], [4.929, 1.329, 6.038], [3.66, 3.045, 11.614], [7.691, 3.483, 10.46], [1.183, 8.632, 11.574], [9.841, 3.925, 6.912], [3.729, 0.015, 12.619], [5.01, 0.392, 13.571], [2.156, 2.466, 13.768], [1.359, 10.039, 5.431], [8.41, 9.022, 7.379], [3.289, 8.158, 5.612], [5.456, 6.79, 6.408], [7.841, 4.863, 11.399], [3.045, 9.826, 7.624], [9.927, 9.384, 6.95], [4.432, 6.494, 9.98], [8.284, 3.799, 7.373], [0.974, 3.27, 11.425], [8.663, 2.388, 11.053], [10.483, 0.13, 6.076], [0.982, 5.94, 13.196], [7.74, 1.018, 5.959], [6.879, 6.454, 7.102], [4.402, 2.863, 6.118], [0.426, 1.409, 6.946], [0.706, 9.639, 12.721], [3.821, 6.833, 6.391], [3.861, 0.31, 5.348], [5.519, 4.044, 13.135], [5.995, 9.642, 13.843], [8.003, 7.577, 6.774], [0.567, 2.962, 7.338], [3.082, 6.84, 7.869], [0.838, 4.123, 10.037], [7.867, 2.301, 6.946], [8.279, 9.181, 8.971], [9.19, 0.723, 5.205], [6.716, 6.516, 8.722], [3.444, 5.372, 5.764], [4.472, 10.071, 8.398], [1.948, 3.514, 6.764], [5.762, 1.559, 12.707], [1.821, 0.85, 10.962], [2.856, 9.693, 5.994], [9.961, 5.425, 12.774], [9.433, 1.413, 13.783], [3.36, 5.743, 9.017], [6.183, 7.994, 11.018], [8.997, 0.707, 15.173], [8.104, 3.951, 8.965], [0.556, 2.949, 8.956], [3.469, 4.04, 6.714], [10.148, 5.209, 10.154], [7.447, 10.14, 6.741], [9.973, 1.291, 16.358], [5.249, 2.943, 12.003], [0.195, 8.779, 10.243], [2.27, 3.305, 12.44], [2.22, 4.901, 12.89], [3.98, 4.497, 8.219], [5.157, 0.792, 7.572], [2.121, 5.103, 9.825], [8.637, 9.834, 11.478], [3.107, 10.435, 11.08], [7.414, 4.981, 6.678], [9.078, 8.78, 10.351], [8.799, 7.298, 11.107], [9.604, 8.759, 16.988], [9.339, 9.584, 15.164], [4.057, 1.755, 19.556], [0.629, 4.091, 17.867], [9.335, 4.187, 16.0], [2.536, 9.053, 16.185], [8.935, 6.911, 16.289], [7.842, 9.02, 17.738], [5.644, 2.904, 19.993], [0.502, 7.283, 17.677], [2.359, 9.79, 23.807], [2.142, 5.804, 19.78], [2.357, 3.106, 22.281], [6.898, 6.432, 15.994], [5.856, 8.354, 22.287], [0.455, 6.926, 19.704], [4.107, 6.951, 21.801], [9.894, 1.695, 19.316], [9.359, 9.786, 23.812], [7.607, 9.473, 21.994], [2.356, 1.729, 23.754], [5.718, 7.989, 20.179], [7.455, 0.977, 15.564], [4.109, 0.44, 23.379], [3.448, 7.237, 16.1], [9.528, 2.771, 17.629], [2.358, 6.98, 23.756], [0.608, 9.473, 21.991], [0.61, 6.952, 21.8], [2.276, 0.476, 19.683], [0.607, 4.223, 21.988], [5.857, 3.106, 22.281], [7.608, 0.439, 23.38], [2.355, 4.538, 23.808], [7.606, 6.953, 21.801], [7.643, 2.957, 17.989], [4.106, 1.702, 21.797], [7.608, 5.689, 23.38], [0.61, 1.701, 21.796], [9.358, 3.105, 22.281], [9.675, 8.647, 20.118], [5.859, 4.534, 23.81], [6.892, 5.913, 18.083], [4.107, 5.69, 23.382], [7.609, 1.701, 21.797], [2.675, 9.506, 18.24], [0.608, 5.689, 23.379], [9.358, 6.976, 23.754], [2.593, 4.335, 18.521], [4.108, 4.224, 21.993], [2.316, 8.351, 20.082], [9.358, 8.355, 22.285], [0.573, 9.842, 18.104], [4.111, 9.476, 21.99], [9.358, 1.725, 23.75], [2.52, 5.505, 16.764], [2.359, 8.356, 22.284], [0.329, 0.157, 19.966], [0.608, 0.44, 23.377], [2.688, 8.843, 11.009], [4.017, 6.949, 19.77], [6.091, 4.547, 16.076], [5.857, 9.784, 23.815], [3.791, 7.848, 18.045], [9.358, 4.536, 23.808], [4.07, 2.987, 17.801], [6.036, 4.069, 18.16], [4.475, 5.238, 18.951], [0.131, 5.624, 16.461], [5.859, 1.724, 23.748], [7.608, 4.224, 21.991], [5.855, 6.975, 23.756], [5.918, 10.111, 16.438], [4.474, 0.815, 15.039], [4.89, 6.274, 12.472], [7.126, 6.664, 13.987], [1.231, 7.125, 12.147], [4.244, 0.092, 9.92], [4.388, 0.16, 18.162], [3.994, 6.299, 14.544], [7.686, 7.381, 19.458], [9.361, 5.924, 19.611], [3.91, 3.852, 15.166], [7.468, 8.48, 12.864], [1.845, 0.238, 14.575], [10.212, 1.03, 11.746], [5.534, 7.889, 16.173], [0.937, 6.309, 14.747], [7.793, 3.507, 14.146], [2.577, 3.041, 20.084]]}, "structure_after_r2SCAN": {"cell_angstrom": [10.5, 10.5, 29.0], "elements": "Si Si O O O Si O Si Si O O Si O O Si O O O O O O Si O O Si Si Si Si O O O Si O O O O Si O Si O O O O O Si O O O Si O O Si O Si O O Si O O O Si O Si O O O O O Si O Si O Hf O Hf O O O O O O O O O Hf Hf Hf Hf O O O O O O O Hf Hf Hf O O O O O Hf Hf O O O O Hf O Hf O O O Hf O Hf Hf O Hf O O Hf O O O O Hf Hf Hf O Hf O O O O O Hf O Hf O O O Dy O Sr O O O O O Dy O Sr Dy Sr Dy O O Sr O", "tags": "110100111011100001001011010000100110001000000011011111000101111100111011111111111121212121222112112221222221222212122122121212212121112121111222111111111111111111", "positions_angstrom": [[9.209, 5.812, 11.317], [5.722, 7.54, 9.556], [6.332, 1.3, 5.185], [6.057, 3.309, 10.577], [5.314, 8.679, 8.392], [4.929, 1.329, 6.038], [3.644, 3.224, 11.581], [7.654, 3.584, 10.464], [1.176, 8.706, 11.467], [9.841, 3.925, 6.912], [3.675, 0.045, 12.601], [4.98, 0.502, 13.485], [2.205, 2.619, 13.762], [1.359, 10.039, 5.431], [8.41, 9.022, 7.379], [3.289, 8.158, 5.612], [5.456, 6.79, 6.408], [7.814, 4.993, 11.361], [3.045, 9.826, 7.624], [9.927, 9.384, 6.95], [4.448, 6.506, 9.98], [8.284, 3.799, 7.373], [0.962, 3.35, 11.426], [8.607, 2.513, 11.123], [10.483, 0.13, 6.076], [0.961, 6.088, 13.124], [7.74, 1.018, 5.959], [6.879, 6.454, 7.102], [4.402, 2.863, 6.118], [0.426, 1.409, 6.946], [0.68, 9.698, 12.616], [3.821, 6.833, 6.391], [3.861, 0.31, 5.348], [5.566, 4.048, 13.137], [5.978, 9.77, 13.8], [8.003, 7.577, 6.774], [0.567, 2.962, 7.338], [3.082, 6.84, 7.869], [0.823, 4.161, 10.015], [7.867, 2.301, 6.946], [8.279, 9.181, 8.971], [9.19, 0.723, 5.205], [6.716, 6.516, 8.722], [3.444, 5.372, 5.764], [4.472, 10.071, 8.398], [1.948, 3.514, 6.764], [5.693, 1.568, 12.484], [1.841, 0.938, 10.916], [2.856, 9.693, 5.994], [9.951, 5.494, 12.743], [9.564, 1.574, 13.679], [3.373, 5.752, 9.022], [6.22, 8.048, 10.992], [8.997, 0.923, 15.049], [8.104, 3.951, 8.965], [0.556, 2.949, 8.956], [3.469, 4.04, 6.714], [10.125, 5.245, 10.115], [7.447, 10.14, 6.741], [9.932, 1.497, 16.266], [5.228, 3.024, 11.948], [0.2, 8.878, 10.133], [2.266, 3.451, 12.432], [2.185, 5.036, 12.879], [3.98, 4.497, 8.219], [5.157, 0.792, 7.572], [2.103, 5.136, 9.793], [8.656, 9.936, 11.414], [3.106, 10.495, 11.043], [7.414, 4.981, 6.678], [9.1, 8.846, 10.327], [8.838, 7.386, 11.096], [9.614, 9.032, 16.872], [9.293, 9.789, 15.023], [4.053, 2.072, 19.437], [0.616, 4.391, 17.811], [9.432, 4.432, 15.847], [2.574, 9.31, 16.026], [8.955, 7.164, 16.227], [7.846, 9.32, 17.595], [5.643, 3.243, 19.879], [0.537, 7.59, 17.556], [2.35, 10.178, 23.68], [2.143, 6.149, 19.672], [2.348, 3.494, 22.155], [6.925, 6.666, 15.95], [5.847, 8.742, 22.16], [0.461, 7.276, 19.588], [4.098, 7.339, 21.674], [9.912, 1.984, 19.174], [9.349, 10.174, 23.685], [7.597, 9.861, 21.868], [2.347, 2.117, 23.627], [5.701, 8.352, 20.046], [7.45, 1.235, 15.364], [4.1, 0.828, 23.252], [3.468, 7.483, 15.971], [9.55, 3.052, 17.496], [2.348, 7.368, 23.63], [0.598, 9.861, 21.864], [0.601, 7.34, 21.673], [2.291, 0.816, 19.514], [0.598, 4.611, 21.862], [5.848, 3.494, 22.155], [7.599, 0.827, 23.253], [2.346, 4.926, 23.681], [7.596, 7.341, 21.674], [7.695, 3.308, 17.892], [4.097, 2.09, 21.671], [7.598, 6.077, 23.253], [0.6, 2.089, 21.669], [9.348, 3.493, 22.154], [9.68, 9.005, 19.982], [5.849, 4.922, 23.684], [6.911, 6.221, 18.021], [4.098, 6.078, 23.256], [7.599, 2.089, 21.67], [2.693, 9.822, 18.082], [0.599, 6.077, 23.252], [9.349, 7.364, 23.628], [2.589, 4.664, 18.434], [4.098, 4.612, 21.867], [2.322, 8.715, 19.954], [9.348, 8.743, 22.159], [0.594, 10.139, 17.96], [4.101, 9.864, 21.863], [9.348, 2.113, 23.623], [2.475, 5.77, 16.634], [2.349, 8.744, 22.158], [0.355, 0.469, 19.825], [0.599, 0.828, 23.251], [2.682, 8.912, 10.924], [4.013, 7.286, 19.652], [6.097, 4.82, 16.025], [5.848, 10.172, 23.689], [3.763, 8.141, 17.91], [9.349, 4.924, 23.682], [4.06, 3.292, 17.706], [6.055, 4.38, 18.101], [4.466, 5.579, 18.811], [0.182, 5.899, 16.37], [5.849, 2.112, 23.622], [7.599, 4.612, 21.865], [5.845, 7.363, 23.63], [5.921, 10.35, 16.329], [4.501, 1.031, 14.93], [5.05, 6.303, 12.462], [7.178, 6.808, 13.918], [1.163, 7.178, 11.971], [4.265, 0.138, 9.904], [4.411, 0.465, 18.018], [4.013, 6.479, 14.452], [7.683, 7.748, 19.355], [9.358, 6.296, 19.514], [3.951, 3.983, 15.151], [7.491, 8.651, 12.848], [1.762, 0.399, 14.443], [10.211, 1.126, 11.646], [5.549, 8.111, 16.077], [0.917, 6.608, 14.624], [7.932, 3.772, 14.01], [2.583, 3.37, 19.973]]}, "notes_on_the_results": {"known_limit": "Where our DFT code holds a lanthanide's 4f shell in the core, it uses pslibrary's PAW files with an added f projector. That projector was set by agreement with VASP, so a repeat in VASP isn't wholly independent. "}, "run_times": ["melt and quench of 2 cells with the learned potential PET-MAD, 64 runs (162 atoms): 2,756 to 5,917 s each on 4 vCPUs (AMD EPYC, Intel Xeon).", "r²SCAN relaxation in our DFT code, 128 runs (162 atoms): 117 to 657 s each on 16 vCPUs (AMD EPYC, Intel Xeon).", "HSE06 single point in our DFT code, 3 runs (162 atoms): 577 to 1,061 s each on 16 vCPUs (AMD EPYC, Intel Xeon)."]}